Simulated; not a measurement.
{"series": "Ions by the loss of OMe2 from MCl5(OMe2), in the gas", "what_changes": "the central atom, M", "about": "These values are gathered from the members' own records, and the series may have further members that aren't given here. A pair of members is compared in the methods that have both. The methods disagree on it if two put it in opposite orders, each by more than any stated margin, and it's otherwise too close to tell if one is within that margin. Signs are counted likewise. A percentage is null where the mean size is within the margin. Agreement between methods doesn't show that they're right.", "quantities": [{"quantity": "the threshold at 0 K of dissociative ionisation, in eV", "methods_and_checks": ["A threshold is the least energy that an electron has to bring for the parts at rest, with no barrier or resonance calculated, and a negative one means that the step gives out energy. Single points in PySCF, in a triple-zeta basis with diffuse functions (quadruple zeta for CCSD(T)), on ωB97X-D3(BJ) structures, with a shared spin–orbit shift and, unless the value is vertical, zero-point energy. A member may never have been made. Each ion has the lowest form that any start reached. Other isomers weren't searched for, and may lie lower. The check that follows covers only the members that are marked as within it. On 16 measured thresholds of dissociative ionisation (of halomethanes, three hydrides and three carbonyls), ωB97M-V is off by a mean of 0.25 eV (2.1%), which passes the limit of 3% that was set beforehand, as do its trends."], "members": [{"member": "e⁻ + NbCl5(OMe2) → NbCl5⁺ + Me2O + 2 e⁻", "ωB97M-V": 10.99, "PBE0-D3(BJ)": 10.73, "r²SCAN-D4": 10.72, "B2GP-PLYP-D3(BJ)": 10.98}, {"member": "e⁻ + MoCl5(OMe2) → MoCl5⁺ + Me2O + 2 e⁻", "note": "ωB97M-V lies 0.36 eV outside the other functionals' range for this value, so the main value is unsure. In smaller compounds of transition metals where it did so, CCSD(T) usually lay towards the others.", "ωB97M-V": 10.13, "PBE0-D3(BJ)": 9.77, "r²SCAN-D4": 9.52, "B2GP-PLYP-D3(BJ)": 9.6}, {"member": "e⁻ + WCl5(OMe2) → WCl5⁺ + Me2O + 2 e⁻", "note": "ωB97M-V lies 0.36 eV outside the other functionals' range for this value, so the main value is unsure. In smaller compounds of transition metals where it did so, CCSD(T) usually lay towards the others.", "ωB97M-V": 9.67, "PBE0-D3(BJ)": 9.31, "r²SCAN-D4": 9.12, "B2GP-PLYP-D3(BJ)": 9.31}], "agreement": {"margin": 0.05, "all methods": {"on_each_member's_sign": {"agree": 3, "disagree": 0}, "on_each_pair's_order": {"agree": 3, "disagree": 0}}, "PBE0-D3(BJ) against ωB97M-V": {"on_each_member's_sign": {"agree": 3, "disagree": 0}, "on_each_pair's_order": {"agree": 3, "disagree": 0}, "mean_difference": -0.327, "mean_absolute_difference_as_percent_of_the_mean_size": 3.2, "mean_absolute_difference_in_changes_between_members_as_percent_of_their_mean_size": 7.6}, "r²SCAN-D4 against ωB97M-V": {"on_each_member's_sign": {"agree": 3, "disagree": 0}, "on_each_pair's_order": {"agree": 3, "disagree": 0}, "mean_difference": -0.477, "mean_absolute_difference_as_percent_of_the_mean_size": 4.6, "mean_absolute_difference_in_changes_between_members_as_percent_of_their_mean_size": 25.8}, "B2GP-PLYP-D3(BJ) against ωB97M-V": {"on_each_member's_sign": {"agree": 3, "disagree": 0}, "on_each_pair's_order": {"agree": 3, "disagree": 0}, "mean_difference": -0.3, "mean_absolute_difference_as_percent_of_the_mean_size": 2.9, "mean_absolute_difference_in_changes_between_members_as_percent_of_their_mean_size": 39.4}}}, {"quantity": "the threshold at 0 K of dissociative attachment, with the electron on what remains, in eV", "methods_and_checks": ["A threshold is the least energy that an electron has to bring for the parts at rest, with no barrier or resonance calculated, and a negative one means that the step gives out energy. Single points in PySCF, in a triple-zeta basis with diffuse functions (quadruple zeta for CCSD(T)), on ωB97X-D3(BJ) structures, with a shared spin–orbit shift and, unless the value is vertical, zero-point energy. A member may never have been made. Each ion has the lowest form that any start reached. Other isomers weren't searched for, and may lie lower. Thresholds of attachment aren't checked against measurements."], "members": [{"member": "e⁻ + NbCl5(OMe2) → NbCl5⁻ + Me2O", "ωB97M-V": -2.62, "PBE0-D3(BJ)": -2.46, "r²SCAN-D4": -2.24, "B2GP-PLYP-D3(BJ)": -2.24}, {"member": "e⁻ + MoCl5(OMe2) → MoCl5⁻ + Me2O", "ωB97M-V": -3.73, "PBE0-D3(BJ)": -3.49, "r²SCAN-D4": -3.25, "B2GP-PLYP-D3(BJ)": -3.26}, {"member": "e⁻ + WCl5(OMe2) → WCl5⁻ + Me2O", "ωB97M-V": -2.73, "PBE0-D3(BJ)": -2.54, "r²SCAN-D4": -2.33, "B2GP-PLYP-D3(BJ)": -2.37}], "agreement": {"margin": 0.05, "all methods": {"on_each_member's_sign": {"agree": 3, "disagree": 0}, "on_each_pair's_order": {"agree": 3, "disagree": 0}}, "PBE0-D3(BJ) against ωB97M-V": {"on_each_member's_sign": {"agree": 3, "disagree": 0}, "on_each_pair's_order": {"agree": 3, "disagree": 0}, "mean_difference": 0.197, "mean_absolute_difference_as_percent_of_the_mean_size": 6.5, "mean_absolute_difference_in_changes_between_members_as_percent_of_their_mean_size": 7.2}, "r²SCAN-D4 against ωB97M-V": {"on_each_member's_sign": {"agree": 3, "disagree": 0}, "on_each_pair's_order": {"agree": 3, "disagree": 0}, "mean_difference": 0.42, "mean_absolute_difference_as_percent_of_the_mean_size": 13.9, "mean_absolute_difference_in_changes_between_members_as_percent_of_their_mean_size": 9.0}, "B2GP-PLYP-D3(BJ) against ωB97M-V": {"on_each_member's_sign": {"agree": 3, "disagree": 0}, "on_each_pair's_order": {"agree": 3, "disagree": 0}, "mean_difference": 0.403, "mean_absolute_difference_as_percent_of_the_mean_size": 13.3, "mean_absolute_difference_in_changes_between_members_as_percent_of_their_mean_size": 9.9}}}]}